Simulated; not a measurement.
{"formula": "C14H14O2S", "space_group": "Pc", "property": "effective masses", "method": {"name": "r²SCAN+rVV10 without spin–orbit coupling or phonons, as the bare bands' conductivity masses, averaged over each edge's carriers at 300 K", "program": "The DFT code and BoltzTraP2 26.3.1"}, "notes": ["A carrier's mass is the harmonic mean over directions.", "The distance to the next band is the least at one k-point, among the states within 0.1 eV of the edge.", "A density-of-states mass gives the effective density of states at 300 K, and can lie under the conductivity mass where a band isn't parabolic.", "Coordinates of k are in the reciprocal axes of the conventional cell.", "The remaining notes are on the crystal's structure and ground state.", "In a crystal of molecules, the gap in r²SCAN+rVV10 was typically 35 to 45% narrower than by G₀W₀ in our tests."], "structure": {"cell": {"a": 7.369, "b": 5.574, "c": 15.409, "beta": 116.84}, "sites": [["C", "2a", 0, 0.0057, 0], ["C", "2a", 0.0416, 0.1711, 0.4477], ["C", "2a", 0.0524, 0.0337, 0.5974], ["C", "2a", 0.1359, 0.3856, 0.4909], ["C", "2a", 0.1454, 0.2481, 0.6415], ["C", "2a", 0.1877, 0.4223, 0.5885], ["C", "2a", 0.4923, 0.1226, 0.9906], ["C", "2a", 0.5482, 0.3256, 0.9559], ["C", "2a", 0.5472, 0.0994, 0.0892], ["C", "2a", 0.5713, 0.1331, 0.2884], ["C", "2a", 0.6619, 0.5042, 0.0206], ["C", "2a", 0.6588, 0.2802, 0.1542], ["C", "2a", 0.717, 0.4816, 0.119], ["C", "2a", 0.7186, 0.2661, 0.2614], ["H", "2a", 0.0204, 0.1022, 0.1389], ["H", "2a", 0.1684, 0.5199, 0.4489], ["H", "2a", 0.1811, 0.2805, 0.7169], ["H", "2a", 0.2596, 0.4106, 0.1224], ["H", "2a", 0.4051, 0.0186, 0.4407], ["H", "2a", 0.4235, 0.2219, 0.2572], ["H", "2a", 0.5023, 0.345, 0.8787], ["H", "2a", 0.5008, 0.0597, 0.6144], ["H", "2a", 0.5495, 0.0511, 0.7619], ["H", "2a", 0.6265, 0.1273, 0.3669], ["H", "2a", 0.7081, 0.3371, 0.4951], ["H", "2a", 0.7491, 0.4477, 0.292], ["H", "2a", 0.8044, 0.3783, 0.6693], ["H", "2a", 0.9278, 0.1714, 0.9647], ["O", "2a", 0.1086, 0.2553, 0.2978], ["O", "2a", 0.9441, 0.1314, 0.8038], ["S", "2a", 0.9691, 0.1245, 0.3229]], "relaxed_in": "r²SCAN+rVV10", "starting_structure": "a measured one from the Crystallography Open Database"}, "values": {"electron_mass_mₑ": 8.4, "electron_masses_by_direction_mₑ": {"along b": 3.7, "at 8° from c": 15, "at 8° from the normal to the bc plane": 47}, "electron_density_of_states_mass_mₑ": 12, "effective_density_of_conduction_states_at_300_K_per_cm3": 1e+21, "conduction_bottom_at": "near k = (0.29, 0.46, −0.06)", "distance_to_the_next_conduction_band_eV": 0.0, "hole_mass_mₑ": 5.1, "hole_masses_by_direction_mₑ": {"at 18° from the normal to the bc plane": 4.0, "at 18° from c": 5.7, "along b": 6.3}, "hole_density_of_states_mass_mₑ": 3.9, "effective_density_of_valence_states_at_300_K_per_cm3": 1.9e+20, "valence_top_at": "Γ", "distance_to_the_next_valence_band_eV": 0.0}, "ground_state": {"method": "r²SCAN+rVV10", "program": "dft", "energy_above_hull_meV_per_atom": 171, "magnetic_order": "none"}, "notes_on_the_results": {"notes": ["The remaining notes are on the crystal's structure and ground state.", "Its volume ends 5% smaller than in the measured structure from which it began. The calculation leaves out thermal and zero-point expansion."], "on_the_method": {"known_error": "We have no test on crystals of molecules or on bands as narrow as its electrons' and holes', whose masses depend strongly on the functional, and whose real carriers often hop as small polarons."}}, "run_times": {"this_property": ["r²SCAN+rVV10 single point with band energies, 6 runs (62 atoms, 18 k-points): from 12 s (bands at 1 k-point) to 2.1 min (bands at 320 k-points) on 16 vCPUs (Intel Xeon), summing to 7.1 min.", "BoltzTraP2, band interpolation and Boltzmann transport (62 atoms, 9 bands, 306 irreducible k-points): 2 s on 4 vCPUs (AMD EPYC).", "Together these used 1.9 vCPU-hours."]}}